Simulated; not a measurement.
{"formula": "NiAuGa2Te4", "space_group": "I-4", "property": "electric field gradients and quadrupole couplings", "method": {"name": "r²SCAN+rVV10", "program": "our DFT code", "known_error": "These runs use our DFT code's usual PAW data, as the ground state did."}, "notes": ["The gradients are for atoms at rest. Vzz is the tensor's principal value of largest size. A coupling is the size of eQVzz/h, for the isotope's tabulated quadrupole moment Q (Stone, IAEA, INDC(NDS)-0833, 2021). A site's number counts its element's sites in the structure's order.", "Spin–orbit coupling is left out, which can move the gradients at and beside Au and Te. In our tests it moved some heavy elements' by next to nothing, and Bi's in Bi₂Se₃ by over half.", "The gradients are those of the magnetic state, whose order, uneven filling of the orbitals or slight distortion can give a site a gradient or an asymmetry that the structure's symmetry forbids. Where it makes a site's atoms differ, the largest is given. An NQR line leaves out the hyperfine field of that order, which would split it.", "The remaining notes are on the crystal's structure and ground state.", "r²SCAN+rVV10 can give a metal moments that are too large, or that the real one lacks, and can choose the wrong order."], "caution": "Some of these results are doubtful; see the notes after them.", "structure": {"cell": {"a": 6.142, "c": 11.793}, "sites": [["Ni", "2a", 0, 0, 0], ["Au", "2c", 0, 0.5, 0.25], ["Ga", "2b", 0, 0, 0.5], ["Ga", "2d", 0, 0.5, 0.75], ["Te", "8g", 0.2355, 0.2443, 0.8824]], "relaxed_in": "r²SCAN+rVV10", "starting_structure": "a calculated one from the Open Quantum Materials Database"}, "values": {"sites": {"Ni": {"Vzz_1e21_V_per_m2": -13.3, "asymmetry": 0.05, "isotope": "61Ni", "quadrupole_coupling_size_MHz": 52.3, "highest_NQR_line_MHz": 26.1}, "Au": {"Vzz_1e21_V_per_m2": 0.93, "asymmetry": 0.52, "Vzz_axis": "along c", "isotope": "197Au", "quadrupole_coupling_size_MHz": 12.4, "highest_NQR_line_MHz": 6.45}, "Ga1": {"Vzz_1e21_V_per_m2": 1.23, "asymmetry": 0.02, "isotope": "69Ga", "quadrupole_coupling_size_MHz": 5.09, "highest_NQR_line_MHz": 2.54}, "Ga2": {"Vzz_1e21_V_per_m2": -0.97, "asymmetry": 0.02, "isotope": "69Ga", "quadrupole_coupling_size_MHz": 4.0, "highest_NQR_line_MHz": 2.0}, "Te": {"Vzz_1e21_V_per_m2": -20.8, "asymmetry": 0.8}}}, "ground_state": {"method": "r²SCAN+rVV10", "program": "our DFT code", "energy_above_hull_meV_per_atom": 90, "magnetic_order": "antiferromagnetic"}, "notes_on_the_results": {"notes": ["By Löwdin's projections in our DFT code, Au's d orbitals hold 9.78 electrons, and dxy + dx²−y² − (dxz + dyz)/2 − dz² is 0.00, with z along the axis of Vzz. These counts move charge from anions to cations, so they compare only between sites with like neighbours, and to about 0.03 electron. A positive imbalance makes Vzz more positive, but uneven p orbitals, which aren't counted, often outweigh it.", "The gradient at Au is less sure than the known error says. Those of linear gold(I) were 11 to 38% too small, and those of square-planar gold(III) up to 1.9 mm/s off, most of all where the measured one is near zero.", "The gradient at Ni is less sure than the known error says. In our repeats of gradients over 0.3 × 10²¹ V/m² that passed our other checks, our DFT code's and VASP's sizes differed by over a quarter at 17 of 48 sites of Ni, against 4% of the sites of most other elements.", "At Ni, Ga1, Ga2 and Te, a coarser mesh of k-points may change the gradient by up to a quarter, or by 0.04 × 10²¹ V/m² where it is small.", "Where the asymmetry is near 1, Vzz's sign and axis say little."]}, "run_times": {"this_property": ["Our DFT code, r²SCAN+rVV10 single point with electric field gradients (16 atoms, 432 k-points, spin-polarised): 4.4 min on 16 vCPUs (Intel Xeon).", "Our DFT code, r²SCAN+rVV10 single point with electric field gradients on a coarser k-mesh as a check (16 atoms, 192 k-points, spin-polarised): 2.1 min on 16 vCPUs (Intel Xeon).", "Our DFT code, r²SCAN+rVV10 single point (16 atoms, 216 k-points, spin-polarised): 2.2 min on 16 vCPUs (AMD EPYC).", "Together these used 2.3 vCPU-hours."]}}